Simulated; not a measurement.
{"material": "Pm-3n Nb₃Sn(100) on Pm-3m YbIn(100)", "family": "joints between two conductors", "design": {"substrate": "YbIn", "film": "Nb3Sn", "fit": 1}, "method": "One abrupt interface between two stoichiometric slabs in vacuum, at 0 K, with the film strained to the substrate. Indices are on the axes of each space group's standard setting. Each crystal was relaxed beforehand in r²SCAN+rVV10 in VASP. The learned potential PET-MAD ranked its faces and endings, and with D3 chose the arrangement, and but for magnetic metals and some other magnets set the film's thinning and inner displacements and each slab's far face, which DFT holds as they are. r²SCAN+rVV10 in our DFT code (PAW, 480 eV, dipole correction) relaxed up to 6 Å on each side of the interface, and the same atoms of each slab alone, for up to three pairs of endings. The values are those of the pair with the highest work of separation less the cost of its two cuts, which is the potential's less what the bare slabs gain in DFT.", "check_against_measurements": {"summary": "The works were compared with published values for 30 pairs. The 6 pairs of solid elements, whose values rest on estimated surface energies, were 0.27 J/m² off (root mean square), but the 24 of a metal on a carbide, nitride or boride, mostly measured as liquid drops and then raised by 28% (the median by which the solid metals' calculated surface energies exceed their liquids' measured surface tensions), were 1.3 J/m² too high on average, and their differences hardly beat predicting none (1.15 against 1.26 J/m²). The work functions of 41 faces, nearly all of elements, were 0.31 eV off, and 0.11 eV too low on average. Works between other compounds, and the distance, are unchecked. About a fifth of the library was added after this comparison: most of its magnets, ordered alloys and semimetals, every crystal of over 24 atoms, and those with Pr, Nd or a noble gas.", "properties": {"work of separation": {"bar": "missed, with an error in a change of 1.18 J/m², against a bar of 0.45 and 1.44 for predicting no change", "least_change_taken_as_resolved": "1.45 J/m²"}, "contact potential": {"bar": "missed, with an error in a change of 0.41 eV, against a bar of 0.30 and 0.82 for predicting no change", "least_change_taken_as_resolved": "0.45 eV"}}}, "warnings": ["Nothing tests how far the two crystals would react in time, or whether this interface could be grown. Other faces, endings or oxygen contents can give very different values."], "substrate": {"formula": "YbIn", "space_group": "Pm-3m", "lattice_lengths_A": [3.741, 3.741, 3.741], "face": "(100)", "cells_in_the_ending": 1, "outer_planes_before_relaxing": "In, Yb at 1.9 Å", "on_the_relaxed_bare_face": "each element's outermost atom lies at a depth of 0.0 Å for In and 1.8 Å for Yb", "bare_work_function_eV": 4.1}, "film": {"formula": "Nb3Sn", "space_group": "Pm-3n", "lattice_lengths_A": [5.291, 5.291, 5.291], "face": "(100)", "cells_in_the_ending": 1, "outer_planes_before_relaxing": "Nb, Nb₂Sn at 1.3 Å, Nb at 2.6 Å", "on_the_relaxed_bare_face": "each element's outermost atom lies at a depth of 0.0 Å for Nb and 1.1 Å for Sn", "note": "The lattice lengths are the unstrained crystal's, and the bare levels the strained film's.", "bare_work_function_eV": 3.7}, "fit": "1 cell of Nb₃Sn(100) on 2 of YbIn(100), with [001] along [011], in 28.0 Å² and 36 atoms; the film is strained by +0.0% and +0.0% in the plane and +0.1% along its normal", "values": {"work_of_separation_J_per_m2": 2.92, "shortest_distance_across_A": 2.82, "contact_potential_eV": -0.4}, "standard_errors": {}, "definitions": {"work_of_separation_J_per_m2": "The energy to part the interface into two relaxed slabs, with the film still strained.", "shortest_distance_across_A": "The shortest distance between an atom of the substrate and one of the film.", "contact_potential_eV": "The film's work function less the substrate's, on the bare faces that join."}, "search": ["the learned potential PET-MAD, with D3's dispersion, relaxed 32 placings of 4 pairs of endings, and has a work of separation of 3.02 J/m² for this one", "YbIn ends, before relaxing and in one cell of its face, in In, Yb at 1.9 Å", "Nb₃Sn ends, before relaxing and in one cell of its face, in Nb, Nb₂Sn at 1.3 Å, Nb at 2.6 Å", "the potential has no spin, and was given Ca in place of Yb"], "other_endings": ["in the same DFT with Nb₃Sn ending in Nb₂Sn, Nb at 1.3 Å, Nb₂Sn at 2.6 Å, which ranks 0.57 J/m² behind: contact potential +0.04 eV and work of separation 2.34 J/m², with a bare work function of 4.14 eV for Nb₃Sn and Nb–In nearest across (its joined cell's furthest atom, of In, moved 0.51 Å)", "in the same DFT with YbIn ending in Yb, In at 1.9 Å and Nb₃Sn ending in Nb₂Sn, Nb at 1.3 Å, Nb₂Sn at 2.6 Å, which ranks 0.61 J/m² behind: contact potential +1.21 eV and work of separation 2.33 J/m², with a bare work function of 2.94 eV for YbIn, a bare work function of 4.14 eV for Nb₃Sn and Nb–Yb nearest across (its joined cell's furthest atom, of Yb, moved 0.34 Å)"], "bonding": "shortest distance across 2.82 Å (Nb–In, the film's atom first); contacts within 1.17 times their covalent radii and 0.7 Å of both atoms' shortest: Nb–In 28.6 per nm² at 2.82–3.36 Å, Sn–In 3.6 per nm² at 2.91 Å, Nb–Yb 3.6 per nm² at 3.27 Å", "structure": {"cell_A": [[3.741, 3.741, 0.0], [-3.741, 3.741, 0.0], [0.0, 0.0, 40.32]], "symbols": "Yb In Yb In Yb In Yb In Yb In Yb In Yb In Yb In Nb Nb Sn Nb Nb Nb Sn Nb Nb Nb Sn Nb Nb Nb Sn Nb Nb Nb Sn Nb", "substrate_atoms": 16, "positions_from_the_learned_potential_A": [[-3.74, 3.74, 6.75], [-1.87, 5.61, 8.62], [-0.0, 7.48, 10.63], [1.87, 1.87, 12.58], [0.0, 0.0, 14.45], [1.99, 1.99, 16.4], [0.13, 0.14, 18.26], [-1.55, 5.92, 20.26], [0.0, 3.74, 6.75], [-1.87, 1.87, 8.62], [-0.0, 3.74, 10.63], [1.87, 5.61, 12.58], [0.0, 3.74, 14.45], [1.76, 5.5, 16.39], [-0.14, 3.6, 18.46], [1.63, 5.41, 20.33], [-0.38, 5.39, 33.26], [1.59, 3.41, 33.26], [-1.26, 2.53, 33.57], [0.61, 0.66, 32.24], [1.55, 5.34, 30.86], [-0.32, 3.48, 30.87], [2.49, 2.53, 30.72], [0.61, 0.66, 29.51], [-0.32, 5.34, 28.18], [1.55, 3.47, 28.18], [-1.25, 2.54, 28.18], [0.62, 0.67, 26.86], [1.56, 5.35, 25.51], [-0.31, 3.48, 25.54], [2.49, 2.54, 25.56], [0.62, 0.67, 24.15], [-0.3, 5.39, 22.93], [1.61, 3.47, 22.91], [-1.19, 2.6, 22.89], [0.39, 0.45, 21.58]], "relaxed_positions_A": [[-3.74, 3.74, 6.75], [-1.87, 5.61, 8.62], [-0.0, 7.48, 10.63], [1.87, 1.87, 12.58], [0.0, 0.0, 14.45], [1.95, 1.95, 16.35], [0.11, 0.12, 18.21], [-1.63, 5.87, 20.14], [0.0, 3.74, 6.75], [-1.87, 1.87, 8.62], [-0.0, 3.74, 10.63], [1.87, 5.61, 12.58], [0.0, 3.74, 14.45], [1.81, 5.55, 16.34], [-0.12, 3.63, 18.34], [1.68, 5.45, 20.18], [-0.39, 5.36, 33.19], [1.59, 3.39, 33.19], [-1.27, 2.51, 33.49], [0.61, 0.64, 32.17], [1.54, 5.32, 30.79], [-0.32, 3.45, 30.8], [2.48, 2.51, 30.65], [0.61, 0.64, 29.44], [-0.32, 5.32, 28.11], [1.55, 3.45, 28.11], [-1.26, 2.51, 28.11], [0.6, 0.63, 26.79], [1.55, 5.32, 25.43], [-0.32, 3.45, 25.48], [2.48, 2.52, 25.48], [0.63, 0.66, 24.06], [-0.35, 5.35, 22.85], [1.58, 3.42, 22.84], [-1.22, 2.55, 22.83], [0.35, 0.37, 21.46]], "largest_force_eV_per_A": 0.06}, "run_times": ["structure search with the learned potential PET-MAD and D3 (36 atoms): 95 s on 16 vCPUs (AMD EPYC).", "r²SCAN+rVV10 relaxation of a slab in our DFT code, 5 runs (16 to 36 atoms): 92 to 882 s each on 16 vCPUs (AMD EPYC).", "r²SCAN+rVV10 single point of a slab in our DFT code, 5 runs (16 to 36 atoms): 53 to 480 s each on 16 vCPUs (AMD EPYC).", "r²SCAN+rVV10 relaxation of a slab in our DFT code, 2 runs (20 atoms): 42 to 46 s each on 16 vCPUs (AMD EPYC).", "r²SCAN+rVV10 single point of a slab in our DFT code, 2 runs (20 atoms): 15 to 24 s each on 16 vCPUs (AMD EPYC)."]}